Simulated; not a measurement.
{"formula": "DyBi2O4I", "space_group": "P4/mmm", "property": "band gap under pressure", "method": {"name": "r²SCAN, from cells of slightly less and more volume with the shape and atoms relaxed, at 0 K", "program": "our DFT code", "known_error": "In our tests of r²SCAN on nine mostly stiff crystals without moments, the gap's dE/d ln V was on average 1.0 eV from the measured one and its dE/dP 7 meV per GPa, though a soft crystal's error per GPa can be many times that; none of those tests used our PAW files with 4f in the core."}, "notes": ["With 4f held in the core, the band edges are those of the other electrons, and the real crystal may have a 4f level between them.", "The slopes leave out spin–orbit coupling, which can change them.", "The remaining notes are on the crystal's structure and ground state.", "Dy is calculated as trivalent, with its 4f electrons held in the core, so their moment and levels are left out. Its PAW file is pslibrary's, regenerated with an added f projector that was set by agreement with VASP.", "The gap in r²SCAN is typically 20 to 30% too narrow, by our tests.", "With spin–orbit coupling a gap in r²SCAN is usually too narrow, so it needn't be nearer the real one than the gap without."], "values": {"gap_slope_with_pressure_meV_per_GPa": 105, "gap_slope_with_log_volume_eV": -6.97, "least_direct_gap_slope_with_log_volume_eV": -7.71, "hydrostatic_bulk_modulus_GPa": 66.7}, "structure": {"cell": {"a": 3.907, "c": 9.677}, "sites": [["Dy", "1a", 0, 0, 0], ["Bi", "2h", 0.5, 0.5, 0.2543], ["O", "4i", 0, 0.5, 0.1414], ["I", "1b", 0, 0, 0.5]], "relaxed_in": "r²SCAN", "starting_structure": "a measured one from the Crystallography Open Database"}, "ground_state": {"method": "r²SCAN", "program": "Our DFT code, and our DFT code for spin–orbit coupling", "energy_above_hull_meV_per_atom": 0, "band_gap_eV": 1.76, "band_gap_with_spin_orbit_eV": 1.34, "magnetic_order_without_4f_moments": "none"}, "notes_on_the_results": {"notes": ["With 2% less and more volume (steps of 0.02 in ln V), and the shape and atoms relaxed, the pressure changes by +1.40 and −1.26 GPa, which is a bulk modulus of 66.7 GPa. Each 1% of volume changes a by 0.18% and c by 0.64%.", "The r²SCAN gap changes by +134 meV when squeezed and by −145 meV when stretched, so dE/d ln V is −6.97 eV and dE/dP is 104.6 meV per GPa.", "The least direct gap changes by +149 meV when squeezed and by −160 meV when stretched, so its dE/d ln V is −7.71 eV and its dE/dP is 115.7 meV per GPa.", "The remaining notes are on the crystal's structure and ground state.", "The earlier builds can't add it with PAW files that hold 4f electrons in the core. The two runs' gaps are 1.34 eV with the coupling and 1.76 eV without it, and the gap that is given adds that change to the ground state's own."]}, "run_times": {"this_property": ["Our DFT code, r²SCAN relaxation in a fixed cell, 5 runs (8 atoms, 256 k-points): from 13 s (1 step) to 25 s (4 steps) on 4 vCPUs (AMD EPYC), summing to 97 s.", "Our DFT code, r²SCAN single point with band energies, 3 runs (8 atoms, 64 k-points, bands at 24 k-points): 6 to 8 s each on 4 vCPUs (AMD EPYC), summing to 20 s.", "Together these used 7.8 vCPU-minutes."]}}